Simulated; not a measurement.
{"formula": "La2Ru12As7", "space_group": "P-6", "property": "Bader charges", "method": {"name": "r²SCAN, with Bader's analysis of the density", "program": "our DFT code", "known_error": "In our tests on over 100 crystals, our DFT code's and VASP's mean charges of an element differed by 0.01 e in the median, and by about 0.3 e at most, in perchlorates, where our DFT code's match a calculation with all the electrons."}, "notes": ["Sites are numbered by element in the order of the structure's list, and are given only where an element's atoms differ by 0.05 e or more.", "A Bader charge is not an oxidation state: in a salt it's usually smaller, and in an alloy it also counts how the atoms share the space.", "Our own script averages the atoms' charges, and gives any maximum of the density on a bond between two like atoms of a non-metal or metalloid to those atoms.", "Electrons between the atoms, as in an electride, count as an atom's unless the density has a maximum there."], "values": {"mean_charges_e": {"La": 1.53, "Ru": -0.13, "As": -0.21}, "charges_of_unlike_sites_e": {"Ru1": -0.21, "Ru2": -0.14, "Ru3": -0.25, "Ru4": 0.07, "As1": 0.03, "As2": -0.24, "As3": -0.25}, "mean_basin_volumes_Å3": {"La": 19.4, "Ru": 15.9, "As": 14.8}}, "structure": {"cell": {"a": 9.76, "c": 4.044}, "sites": [["La", "1a", 0, 0, 0], ["La", "1d", "1/3", "2/3", 0.5], ["Ru", "3j", 0.0903, 0.3939, 0], ["Ru", "3j", 0.3944, 0.2174, 0], ["Ru", "3k", 0.0525, 0.7698, 0.5], ["Ru", "3k", 0.552, 0.1258, 0.5], ["As", "1e", "2/3", "1/3", 0], ["As", "3j", 0.0818, 0.6374, 0], ["As", "3k", 0.2702, 0.0458, 0.5]], "relaxed_in": "r²SCAN", "starting_structure": "a calculated one from the Alexandria database"}, "ground_state": {"method": "r²SCAN", "program": "our DFT code", "energy_above_hull_meV_per_atom": 47, "magnetic_order": "none"}, "run_times": {"this_property": ["Our DFT code, r²SCAN single point with Bader charges (21 atoms, 300 k-points): 54 s on 16 vCPUs (Intel Xeon)."]}}